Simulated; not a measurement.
{"material": "monolayer WSi₂N₄ on Ti(11-20)", "family": "contacts to monolayer semiconductors", "design": {"channel": "WSi2N4", "contact": "Ti", "face": "(11-20)"}, "system": "monolayer WSi₂N₄ on Ti(11-20)", "channel": "WSi₂N₄", "contact": "Ti", "contact_structure": "hcp", "contact_face": "(11-20)", "method": "One unstrained sheet on a slab of the contact, relaxed in r²SCAN+rVV10 by our DFT code, with 0.1 eV of Gaussian smearing, from a structure that the learned potential PET-MAD had chosen and relaxed. The free sheet's HSE06 band edges, with spin–orbit shifts from r²SCAN in VASP, are placed by the electrostatic potential at the sheet's innermost atoms. The values are the cells' weighted mean.", "check_against_measurements": {"summary": "Against published spectra of 18 monolayers on clean conductors (such as those of Bruix et al.), hole barriers were 0.20 eV off (root mean square, and 0.64 at worst), and the change from one channel to another 0.13 eV off, while three monolayer transistors' electron barriers (Xing et al. and Liu et al.) were 0.16 to 0.63 eV under the calculated ones. The change from one contact to another is much less sure: in those spectra it was 0.23 eV off, no better than predicting no change (0.20), and in devices, mostly of thicker flakes that were calculated as one sheet, it was 0.34 eV off against 0.42, a gain that rests on one laboratory's series, with only 5 of 14 large calculated changes measured at half their size or more. One more measured contact gave no result, as its relaxation didn't settle. A later comparison, with one spectrum each of MoSSe, WSSe, PtTe₂, phosphorene, arsenene and PbI₂ (such as that of Sakano et al.), was worse: their hole barriers were 0.38 eV off (0.73 for phosphorene), and a change of channel 0.41 eV, against 0.73 for predicting none. Beyond those, only the dichalcogenides of Mo and W, PtSe₂, InSe and GaSe were compared. The other properties, the metallic compounds and most of the other contacts weren't.", "properties": {"electron barrier": {"bar": "missed, with an error of 0.23 eV in a change of contact in spectra, against 0.20 for predicting no change, though it met the bar in devices and, over all the spectra, for a change of channel", "least_change_taken_as_resolved": "0.45 eV"}, "hole barrier": {"bar": "missed, with an error of 0.23 eV in a change of contact in spectra, against 0.20 for predicting no change, though it met the bar in devices and, over all the spectra, for a change of channel", "least_change_taken_as_resolved": "0.45 eV"}}, "failed": {"a barrier's change between two contacts, against spectra": "an error in a change of 0.23 eV, against a bar of 0.40 and 0.20 for predicting no change, though it beat that against devices"}}, "limits": "This is an ideal, clean and static contact to an undoped sheet, unlike a metal that is evaporated straight onto one. The free sheet's edges are moved rigidly, which leaves out the contact's screening of the gap and the mixing of their states. Barriers read from transistors can be far lower. Only pure Fe, Co and Ni have spin, and no charge density wave is looked for, though a contact's free top layer can relax into one. The sheet can shift one thin slab's work function by up to about 0.3 eV.", "caution": "Some of these results are doubtful; see the notes after them.", "definitions": "The electron barrier is the sheet's conduction edge less the Fermi level, and the hole barrier the Fermi level less its valence edge. The spacing is between the two facing planes of atoms. The work of separation parts the two without letting either relax.", "free_sheet": {"structure": "MoSi₂N₄ type (α₁)", "lattice_A": [2.892, 2.892], "ionisation_energy_eV": 5.548, "electron_affinity_eV": 2.854}, "values": {"electron_barrier_eV": 0.115, "hole_barrier_eV": 2.579, "work_function_of_slab_underside_eV": 3.328, "vacuum_level_change_on_adding_sheet_eV": -0.355, "rigid_work_of_separation_J_per_m2": 0.717, "spacing_between_outer_planes_A": 2.41}, "cells": [{"contact_thickness": "6 planes", "contact_strains": [0.028, -0.0239], "area_A2": 94.15, "weight": 0.5, "values": {"electron_barrier_eV": 0.102, "hole_barrier_eV": 2.593, "work_function_of_slab_underside_eV": 3.341, "vacuum_level_change_on_adding_sheet_eV": -0.381, "rigid_work_of_separation_J_per_m2": 0.68, "spacing_between_outer_planes_A": 2.428}, "largest_force_eV_per_A": 0.026, "structure_from_learned_potential": {"cell_A": [[-2.892, 10.018, 0.0], [-7.23, -7.513, 0.0], [0.0, 0.0, 30.595]], "symbols": ["W", "N", "Si", "N", "N", "Si", "N", "W", "N", "Si", "N", "N", "Si", "N", "W", "N", "Si", "N", "N", "Si", "N", "W", "N", "Si", "N", "N", "Si", "N", "W", "N", "Si", "N", "N", "Si", "N", "W", "N", "Si", "N", "N", "Si", "N", "W", "N", "Si", "N", "N", "Si", "N", "W", "N", "Si", "N", "N", "Si", "N", "W", "N", "Si", "N", "N", "Si", "N", "W", "N", "Si", "N", "N", "Si", "N", "W", "N", "Si", "N", "N", "Si", "N", "W", "N", "Si", "N", "N", "Si", "N", "W", "N", "Si", "N", "N", "Si", "N", "Ti", "Ti", "Ti", "Ti", "Ti", "Ti", "Ti", "Ti", "Ti", "Ti", "Ti", "Ti", "Ti", "Ti", "Ti", "Ti", "Ti", "Ti", "Ti", "Ti", "Ti", "Ti", "Ti", "Ti", "Ti", "Ti", "Ti", "Ti", "Ti", "Ti", "Ti", "Ti", "Ti", "Ti", "Ti", "Ti", "Ti", "Ti", "Ti", "Ti", "Ti", "Ti", "Ti", "Ti", "Ti", "Ti", "Ti", "Ti"], "positions_A": [[-8.453, 2.753, 20.092], [-8.457, 4.422, 21.338], [-8.458, 4.417, 23.072], [-7.013, 3.584, 23.581], [-8.452, 4.408, 18.756], [-8.454, 4.396, 17.056], [-6.986, 3.551, 16.483], [-9.9, 5.248, 20.06], [-9.905, 6.912, 21.348], [-9.905, 6.917, 23.079], [-8.459, 6.084, 23.584], [-9.89, 6.936, 18.8], [-9.917, 6.931, 17.115], [-8.48, 6.091, 16.486], [-11.348, 7.754, 20.088], [-11.352, 9.422, 21.363], [-11.35, 9.422, 23.092], [-9.903, 8.586, 23.592], [-11.345, 9.413, 18.823], [-11.342, 9.433, 17.14], [-9.882, 8.617, 16.527], [-7.01, 5.245, 20.065], [-7.012, 6.911, 21.351], [-7.012, 6.917, 23.082], [-5.566, 6.083, 23.586], [-7.02, 6.909, 18.802], [-7.032, 6.934, 17.117], [-5.587, 6.107, 16.5], [-8.456, 7.752, 20.096], [-8.458, 9.425, 21.365], [-8.457, 9.423, 23.093], [-7.011, 8.586, 23.594], [-8.466, 9.422, 18.838], [-8.437, 9.431, 17.158], [-7.001, 8.603, 16.626], [-9.905, 10.262, 20.103], [-9.898, 11.935, 21.356], [-9.902, 11.929, 23.086], [-8.454, 11.096, 23.591], [-9.906, 11.94, 18.82], [-9.902, 11.91, 17.135], [-8.469, 11.08, 16.609], [-5.568, 7.751, 20.093], [-5.568, 9.424, 21.364], [-5.565, 9.422, 23.092], [-4.118, 8.588, 23.595], [-5.563, 9.437, 18.84], [-5.56, 9.41, 17.164], [-4.112, 8.599, 16.626], [-7.012, 10.265, 20.1], [-7.007, 11.937, 21.347], [-7.01, 11.93, 23.079], [-5.563, 11.097, 23.584], [-6.998, 11.933, 18.791], [-7.017, 11.916, 17.099], [-5.58, 11.058, 16.501], [-8.451, 12.768, 20.076], [-8.459, 14.434, 21.339], [-8.459, 14.433, 23.072], [-7.014, 13.601, 23.58], [-8.446, 14.432, 18.767], [-8.441, 14.436, 17.074], [-6.977, 13.593, 16.485], [-2.675, 7.75, 20.1], [-2.671, 9.425, 21.364], [-2.672, 9.423, 23.091], [-1.224, 8.589, 23.595], [-2.673, 9.433, 18.848], [-2.671, 9.406, 17.176], [-1.236, 8.586, 16.627], [-4.119, 10.264, 20.103], [-4.115, 11.938, 21.342], [-4.119, 11.931, 23.075], [-2.673, 11.098, 23.582], [-4.119, 11.906, 18.772], [-4.12, 11.919, 17.068], [-2.674, 11.044, 16.497], [-5.56, 12.766, 20.068], [-5.566, 14.431, 21.344], [-5.567, 14.432, 23.076], [-4.122, 13.599, 23.584], [-5.571, 14.451, 18.791], [-5.545, 14.45, 17.102], [-4.115, 13.599, 16.583], [-7.013, 15.267, 20.079], [-7.015, 16.934, 21.356], [-7.013, 16.936, 23.087], [-5.567, 16.1, 23.589], [-7.02, 16.929, 18.808], [-7.022, 16.948, 17.121], [-5.565, 16.14, 16.52], [0.104, 0.307, 14.192], [-3.195, -3.83, 14.19], [-3.588, 3.375, 14.155], [-6.882, -0.812, 14.185], [-2.836, 0.522, 14.168], [-6.11, -3.722, 14.162], [-6.489, 3.447, 14.179], [-2.565, 6.915, 14.202], [-5.495, -5.694, 12.588], [-1.768, -1.851, 12.73], [-8.631, -2.518, 12.742], [-5.084, 1.277, 12.773], [-1.063, 2.206, 12.758], [-4.628, -1.624, 12.785], [-4.187, 5.385, 12.584], [-7.934, 1.532, 12.717], [-3.615, -3.757, 11.306], [-7.23, -7.513, 11.306], [-6.868, -0.626, 11.306], [-3.253, 3.13, 11.306], [-6.446, -3.444, 11.306], [-2.832, 0.313, 11.306], [-2.47, 7.2, 11.306], [-6.085, 3.444, 11.306], [-1.807, -1.878, 9.801], [-5.422, -5.635, 9.801], [-5.061, 1.252, 9.801], [-8.676, -2.504, 9.801], [-4.639, -1.565, 9.801], [-1.024, 2.191, 9.801], [-7.892, 1.565, 9.801], [-4.278, 5.322, 9.801], [-7.23, -7.513, 8.352], [-3.615, -3.757, 8.352], [-3.253, 3.13, 8.352], [-6.868, -0.626, 8.352], [-2.832, 0.313, 8.352], [-6.446, -3.444, 8.352], [-6.085, 3.444, 8.352], [-2.47, 7.2, 8.352], [-5.422, -5.635, 7.0], [-1.807, -1.878, 7.0], [-8.676, -2.504, 7.0], [-5.061, 1.252, 7.0], [-1.024, 2.191, 7.0], [-4.639, -1.565, 7.0], [-4.278, 5.322, 7.0], [-7.892, 1.565, 7.0]]}, "structure_after_dft": {"cell_A": [[-2.892, 10.018, 0.0], [-7.23, -7.513, 0.0], [0.0, 0.0, 30.595]], "symbols": ["W", "N", "Si", "N", "N", "Si", "N", "W", "N", "Si", "N", "N", "Si", "N", "W", "N", "Si", "N", "N", "Si", "N", "W", "N", "Si", "N", "N", "Si", "N", "W", "N", "Si", "N", "N", "Si", "N", "W", "N", "Si", "N", "N", "Si", "N", "W", "N", "Si", "N", "N", "Si", "N", "W", "N", "Si", "N", "N", "Si", "N", "W", "N", "Si", "N", "N", "Si", "N", "W", "N", "Si", "N", "N", "Si", "N", "W", "N", "Si", "N", "N", "Si", "N", "W", "N", "Si", "N", "N", "Si", "N", "W", "N", "Si", "N", "N", "Si", "N", "Ti", "Ti", "Ti", "Ti", "Ti", "Ti", "Ti", "Ti", "Ti", "Ti", "Ti", "Ti", "Ti", "Ti", "Ti", "Ti", "Ti", "Ti", "Ti", "Ti", "Ti", "Ti", "Ti", "Ti", "Ti", "Ti", "Ti", "Ti", "Ti", "Ti", "Ti", "Ti", "Ti", "Ti", "Ti", "Ti", "Ti", "Ti", "Ti", "Ti", "Ti", "Ti", "Ti", "Ti", "Ti", "Ti", "Ti", "Ti"], "positions_A": [[-8.476, 2.774, 20.116], [-8.48, 4.447, 21.34], [-8.481, 4.44, 23.077], [-7.036, 3.606, 23.574], [-8.475, 4.424, 18.807], [-8.474, 4.413, 17.061], [-6.995, 3.578, 16.558], [-9.926, 5.271, 20.079], [-9.93, 6.936, 21.346], [-9.928, 6.941, 23.082], [-8.483, 6.107, 23.577], [-9.922, 6.956, 18.843], [-9.943, 6.957, 17.117], [-8.52, 6.101, 16.572], [-11.372, 7.78, 20.098], [-11.376, 9.443, 21.355], [-11.372, 9.445, 23.09], [-9.928, 8.609, 23.582], [-11.373, 9.442, 18.833], [-11.364, 9.466, 17.075], [-9.886, 8.642, 16.602], [-7.035, 5.268, 20.081], [-7.038, 6.93, 21.351], [-7.036, 6.94, 23.086], [-5.59, 6.105, 23.578], [-7.047, 6.937, 18.843], [-7.074, 6.963, 17.111], [-5.629, 6.138, 16.566], [-8.482, 7.774, 20.112], [-8.485, 9.446, 21.365], [-8.48, 9.446, 23.096], [-7.035, 8.608, 23.588], [-8.485, 9.447, 18.89], [-8.458, 9.461, 17.179], [-7.023, 8.639, 16.696], [-9.932, 10.283, 20.113], [-9.92, 11.957, 21.357], [-9.924, 11.952, 23.09], [-8.477, 11.118, 23.584], [-9.928, 11.962, 18.874], [-9.931, 11.944, 17.155], [-8.501, 11.109, 16.681], [-5.594, 7.772, 20.114], [-5.592, 9.444, 21.37], [-5.588, 9.445, 23.101], [-4.141, 8.609, 23.592], [-5.586, 9.455, 18.902], [-5.581, 9.426, 17.196], [-4.136, 8.617, 16.713], [-7.036, 10.287, 20.122], [-7.029, 11.962, 21.35], [-7.033, 11.954, 23.085], [-5.587, 11.119, 23.581], [-7.023, 11.95, 18.835], [-7.038, 11.934, 17.093], [-5.596, 11.065, 16.592], [-8.473, 12.789, 20.095], [-8.483, 14.456, 21.34], [-8.482, 14.456, 23.077], [-7.036, 13.624, 23.574], [-8.468, 14.457, 18.812], [-8.452, 14.469, 17.072], [-6.991, 13.611, 16.563], [-2.698, 7.772, 20.11], [-2.693, 9.445, 21.367], [-2.695, 9.445, 23.097], [-1.247, 8.61, 23.586], [-2.7, 9.459, 18.902], [-2.698, 9.438, 17.202], [-1.266, 8.645, 16.696], [-4.143, 10.286, 20.128], [-4.138, 11.962, 21.347], [-4.142, 11.954, 23.083], [-2.696, 11.119, 23.577], [-4.142, 11.931, 18.824], [-4.146, 11.941, 17.076], [-2.7, 11.07, 16.57], [-5.583, 12.787, 20.088], [-5.587, 14.455, 21.345], [-5.589, 14.456, 23.08], [-4.144, 13.622, 23.578], [-5.592, 14.47, 18.844], [-5.579, 14.479, 17.123], [-4.15, 13.625, 16.64], [-7.036, 15.289, 20.1], [-7.038, 16.954, 21.357], [-7.035, 16.958, 23.091], [-5.589, 16.123, 23.58], [-7.045, 16.949, 18.856], [-7.059, 16.962, 17.13], [-5.608, 16.156, 16.575], [0.102, 0.262, 14.182], [-3.332, -3.777, 14.186], [-3.392, 3.303, 14.144], [-6.934, -0.826, 14.252], [-2.852, 0.406, 14.166], [-6.293, -3.675, 14.151], [-6.354, 3.408, 14.191], [-2.538, 6.925, 14.243], [-5.479, -5.709, 12.688], [-1.785, -1.854, 12.806], [-8.681, -2.569, 12.77], [-5.107, 1.23, 12.847], [-1.02, 2.233, 12.751], [-4.585, -1.546, 12.842], [-4.21, 5.39, 12.697], [-7.891, 1.542, 12.79], [-3.615, -3.757, 11.352], [-7.23, -7.513, 11.352], [-6.868, -0.626, 11.352], [-3.253, 3.13, 11.352], [-6.446, -3.444, 11.352], [-2.832, 0.313, 11.352], [-2.47, 7.2, 11.352], [-6.085, 3.444, 11.352], [-1.807, -1.878, 9.888], [-5.422, -5.635, 9.888], [-5.061, 1.252, 9.888], [-8.676, -2.504, 9.888], [-4.639, -1.565, 9.888], [-1.024, 2.191, 9.888], [-7.892, 1.565, 9.888], [-4.278, 5.322, 9.888], [-7.23, -7.513, 8.443], [-3.615, -3.757, 8.443], [-3.253, 3.13, 8.443], [-6.868, -0.626, 8.443], [-2.832, 0.313, 8.443], [-6.446, -3.444, 8.443], [-6.085, 3.444, 8.443], [-2.47, 7.2, 8.443], [-5.422, -5.635, 7.088], [-1.807, -1.878, 7.088], [-8.676, -2.504, 7.088], [-5.061, 1.252, 7.088], [-1.024, 2.191, 7.088], [-4.639, -1.565, 7.088], [-4.278, 5.322, 7.088], [-7.892, 1.565, 7.088]]}}, {"contact_thickness": "7 planes", "contact_strains": [0.028, -0.0239], "area_A2": 94.15, "weight": 0.5, "values": {"electron_barrier_eV": 0.128, "hole_barrier_eV": 2.566, "work_function_of_slab_underside_eV": 3.315, "vacuum_level_change_on_adding_sheet_eV": -0.33, "rigid_work_of_separation_J_per_m2": 0.754, "spacing_between_outer_planes_A": 2.392}, "largest_force_eV_per_A": 0.032, "structure_from_learned_potential": {"cell_A": [[-2.892, 10.018, 0.0], [-7.23, -7.513, 0.0], [0.0, 0.0, 32.058]], "symbols": ["W", "N", "Si", "N", "N", "Si", "N", "W", "N", "Si", "N", "N", "Si", "N", "W", "N", "Si", "N", "N", "Si", "N", "W", "N", "Si", "N", "N", "Si", "N", "W", "N", "Si", "N", "N", "Si", "N", "W", "N", "Si", "N", "N", "Si", "N", "W", "N", "Si", "N", "N", "Si", "N", "W", "N", "Si", "N", "N", "Si", "N", "W", "N", "Si", "N", "N", "Si", "N", "W", "N", "Si", "N", "N", "Si", "N", "W", "N", "Si", "N", "N", "Si", "N", "W", "N", "Si", "N", "N", "Si", "N", "W", "N", "Si", "N", "N", "Si", "N", "Ti", "Ti", "Ti", "Ti", "Ti", "Ti", "Ti", "Ti", "Ti", "Ti", "Ti", "Ti", "Ti", "Ti", "Ti", "Ti", "Ti", "Ti", "Ti", "Ti", "Ti", "Ti", "Ti", "Ti", "Ti", "Ti", "Ti", "Ti", "Ti", "Ti", "Ti", "Ti", "Ti", "Ti", "Ti", "Ti", "Ti", "Ti", "Ti", "Ti", "Ti", "Ti", "Ti", "Ti", "Ti", "Ti", "Ti", "Ti", "Ti", "Ti", "Ti", "Ti", "Ti", "Ti", "Ti", "Ti"], "positions_A": [[-15.327, -2.885, 21.55], [-15.331, -1.217, 22.825], [-15.329, -1.216, 24.554], [-13.883, -2.052, 25.054], [-15.324, -1.225, 20.285], [-15.32, -1.206, 18.602], [-13.86, -2.021, 17.989], [-16.776, -0.383, 21.562], [-16.772, 1.291, 22.827], [-16.773, 1.289, 24.554], [-15.325, 0.456, 25.057], [-16.773, 1.299, 20.31], [-16.771, 1.272, 18.638], [-15.336, 0.452, 18.089], [-18.219, 2.131, 21.565], [-18.216, 3.805, 22.805], [-18.221, 3.798, 24.538], [-16.774, 2.964, 25.045], [-18.219, 3.773, 20.234], [-18.22, 3.785, 18.531], [-16.774, 2.91, 17.96], [-13.884, -0.376, 21.565], [-13.877, 1.297, 22.819], [-13.881, 1.291, 24.548], [-12.434, 0.458, 25.053], [-13.885, 1.302, 20.282], [-13.88, 1.272, 18.598], [-12.447, 0.442, 18.071], [-15.324, 2.132, 21.554], [-15.328, 3.801, 22.8], [-15.33, 3.797, 24.535], [-13.885, 2.964, 25.043], [-15.323, 3.788, 20.218], [-15.325, 3.776, 18.519], [-13.856, 2.93, 17.946], [-16.771, 4.627, 21.522], [-16.776, 6.292, 22.81], [-16.777, 6.297, 24.542], [-15.33, 5.464, 25.046], [-16.761, 6.316, 20.262], [-16.787, 6.311, 18.577], [-15.35, 5.47, 17.949], [-12.43, 2.13, 21.539], [-12.438, 3.795, 22.801], [-12.439, 3.795, 24.535], [-10.993, 2.962, 25.043], [-12.425, 3.794, 20.229], [-12.42, 3.798, 18.536], [-10.956, 2.954, 17.948], [-13.881, 4.624, 21.528], [-13.883, 6.291, 22.813], [-13.884, 6.296, 24.545], [-12.438, 5.462, 25.048], [-13.89, 6.288, 20.265], [-13.903, 6.313, 18.579], [-12.457, 5.486, 17.962], [-15.327, 7.132, 21.558], [-15.329, 8.805, 22.828], [-15.329, 8.802, 24.555], [-13.882, 7.965, 25.057], [-15.336, 8.802, 20.3], [-15.308, 8.81, 18.62], [-13.87, 7.982, 18.088], [-9.538, 2.128, 21.53], [-9.545, 3.793, 22.807], [-9.547, 3.794, 24.539], [-8.102, 2.961, 25.046], [-9.55, 3.813, 20.253], [-9.524, 3.812, 18.564], [-8.093, 2.961, 18.044], [-10.992, 4.629, 21.541], [-10.994, 6.295, 22.818], [-10.992, 6.297, 24.55], [-9.546, 5.462, 25.052], [-10.999, 6.291, 20.27], [-11.0, 6.31, 18.583], [-9.543, 5.501, 17.981], [-12.439, 7.131, 21.556], [-12.439, 8.803, 22.827], [-12.437, 8.802, 24.554], [-10.99, 7.967, 25.058], [-12.433, 8.817, 20.303], [-12.431, 8.789, 18.626], [-10.982, 7.978, 18.088], [-13.882, 9.645, 21.562], [-13.878, 11.317, 22.81], [-13.882, 11.31, 24.541], [-12.435, 10.476, 25.047], [-13.868, 11.312, 20.253], [-13.887, 11.295, 18.562], [-12.45, 10.437, 17.963], [-0.333, 0.244, 15.618], [-3.626, -3.936, 15.645], [-2.839, 3.061, 15.654], [-6.768, -0.317, 15.654], [-3.233, 0.316, 15.644], [-6.542, -3.724, 15.663], [-5.754, 3.17, 15.624], [-2.48, 7.411, 15.627], [-5.375, -5.644, 14.2], [-1.83, -1.849, 14.228], [-8.634, -2.473, 14.189], [-5.13, 1.199, 14.057], [-0.939, 2.251, 14.053], [-4.686, -1.6, 14.179], [-4.269, 5.263, 14.239], [-7.934, 1.58, 14.212], [-3.615, -3.757, 12.762], [-7.23, -7.513, 12.762], [-6.868, -0.626, 12.762], [-3.253, 3.13, 12.762], [-6.446, -3.444, 12.762], [-2.832, 0.313, 12.762], [-2.47, 7.2, 12.762], [-6.085, 3.444, 12.762], [-1.807, -1.878, 11.284], [-5.422, -5.635, 11.284], [-5.061, 1.252, 11.284], [-8.676, -2.504, 11.284], [-4.639, -1.565, 11.284], [-1.024, 2.191, 11.284], [-7.892, 1.565, 11.284], [-4.278, 5.322, 11.284], [-7.23, -7.513, 9.798], [-3.615, -3.757, 9.798], [-3.253, 3.13, 9.798], [-6.868, -0.626, 9.798], [-2.832, 0.313, 9.798], [-6.446, -3.444, 9.798], [-6.085, 3.444, 9.798], [-2.47, 7.2, 9.798], [-5.422, -5.635, 8.348], [-1.807, -1.878, 8.348], [-8.676, -2.504, 8.348], [-5.061, 1.252, 8.348], [-1.024, 2.191, 8.348], [-4.639, -1.565, 8.348], [-4.278, 5.322, 8.348], [-7.892, 1.565, 8.348], [-3.615, -3.757, 7.0], [-7.23, -7.513, 7.0], [-6.868, -0.626, 7.0], [-3.253, 3.13, 7.0], [-6.446, -3.444, 7.0], [-2.832, 0.313, 7.0], [-2.47, 7.2, 7.0], [-6.085, 3.444, 7.0]]}, "structure_after_dft": {"cell_A": [[-2.892, 10.018, 0.0], [-7.23, -7.513, 0.0], [0.0, 0.0, 32.058]], "symbols": ["W", "N", "Si", "N", "N", "Si", "N", "W", "N", "Si", "N", "N", "Si", "N", "W", "N", "Si", "N", "N", "Si", "N", "W", "N", "Si", "N", "N", "Si", "N", "W", "N", "Si", "N", "N", "Si", "N", "W", "N", "Si", "N", "N", "Si", "N", "W", "N", "Si", "N", "N", "Si", "N", "W", "N", "Si", "N", "N", "Si", "N", "W", "N", "Si", "N", "N", "Si", "N", "W", "N", "Si", "N", "N", "Si", "N", "W", "N", "Si", "N", "N", "Si", "N", "W", "N", "Si", "N", "N", "Si", "N", "W", "N", "Si", "N", "N", "Si", "N", "Ti", "Ti", "Ti", "Ti", "Ti", "Ti", "Ti", "Ti", "Ti", "Ti", "Ti", "Ti", "Ti", "Ti", "Ti", "Ti", "Ti", "Ti", "Ti", "Ti", "Ti", "Ti", "Ti", "Ti", "Ti", "Ti", "Ti", "Ti", "Ti", "Ti", "Ti", "Ti", "Ti", "Ti", "Ti", "Ti", "Ti", "Ti", "Ti", "Ti", "Ti", "Ti", "Ti", "Ti", "Ti", "Ti", "Ti", "Ti", "Ti", "Ti", "Ti", "Ti", "Ti", "Ti", "Ti", "Ti"], "positions_A": [[-15.337, -2.831, 21.558], [-15.341, -1.172, 22.817], [-15.338, -1.169, 24.555], [-13.894, -2.006, 25.049], [-15.338, -1.172, 20.274], [-15.327, -1.146, 18.476], [-13.829, -1.982, 18.079], [-16.782, -0.34, 21.572], [-16.778, 1.332, 22.838], [-16.782, 1.334, 24.568], [-15.333, 0.499, 25.055], [-16.789, 1.351, 20.376], [-16.783, 1.331, 18.68], [-15.352, 0.558, 18.164], [-18.229, 2.175, 21.603], [-18.224, 3.853, 22.821], [-18.228, 3.844, 24.557], [-16.782, 3.008, 25.049], [-18.23, 3.82, 20.299], [-18.234, 3.834, 18.554], [-16.791, 2.962, 18.044], [-13.9, -0.333, 21.575], [-13.885, 1.34, 22.827], [-13.889, 1.336, 24.56], [-12.442, 0.503, 25.055], [-13.892, 1.35, 20.346], [-13.894, 1.331, 18.629], [-12.464, 0.492, 18.157], [-15.333, 2.177, 21.588], [-15.336, 3.85, 22.812], [-15.338, 3.843, 24.549], [-13.892, 3.009, 25.044], [-15.332, 3.826, 20.277], [-15.328, 3.812, 18.531], [-13.847, 2.981, 18.028], [-16.782, 4.674, 21.55], [-16.788, 6.341, 22.813], [-16.786, 6.344, 24.549], [-15.341, 5.51, 25.046], [-16.777, 6.356, 20.309], [-16.796, 6.358, 18.581], [-15.375, 5.496, 18.036], [-12.438, 2.174, 21.568], [-12.448, 3.842, 22.812], [-12.447, 3.842, 24.548], [-11.001, 3.01, 25.045], [-12.432, 3.841, 20.282], [-12.415, 3.854, 18.544], [-10.959, 2.986, 18.03], [-13.892, 4.671, 21.551], [-13.896, 6.333, 22.822], [-13.894, 6.343, 24.557], [-12.448, 5.509, 25.048], [-13.904, 6.34, 20.31], [-13.934, 6.366, 18.576], [-12.49, 5.539, 18.033], [-15.339, 7.177, 21.581], [-15.344, 8.848, 22.834], [-15.339, 8.849, 24.565], [-13.894, 8.011, 25.059], [-15.337, 8.85, 20.362], [-15.306, 8.862, 18.653], [-13.87, 8.044, 18.165], [-9.548, 2.173, 21.562], [-9.551, 3.843, 22.814], [-9.554, 3.842, 24.549], [-8.11, 3.008, 25.048], [-9.56, 3.852, 20.314], [-9.549, 3.859, 18.594], [-8.118, 3.008, 18.116], [-11.002, 4.674, 21.571], [-11.001, 6.339, 22.825], [-11.0, 6.344, 24.56], [-9.554, 5.51, 25.048], [-11.013, 6.335, 20.326], [-11.029, 6.343, 18.602], [-9.592, 5.527, 18.046], [-12.451, 7.175, 21.585], [-12.449, 8.846, 22.844], [-12.446, 8.848, 24.575], [-10.998, 8.012, 25.063], [-12.442, 8.859, 20.375], [-12.432, 8.828, 18.671], [-10.987, 8.019, 18.184], [-13.893, 9.69, 21.596], [-13.886, 11.365, 22.824], [-13.89, 11.357, 24.559], [-12.444, 10.522, 25.055], [-13.879, 11.352, 20.31], [-13.895, 11.332, 18.57], [-12.45, 10.467, 18.067], [-0.173, 0.187, 15.638], [-3.729, -3.992, 15.798], [-2.957, 3.111, 15.674], [-6.776, -0.35, 15.682], [-3.101, 0.288, 15.68], [-6.496, -3.774, 15.777], [-5.894, 3.21, 15.657], [-2.474, 7.298, 15.661], [-5.421, -5.703, 14.275], [-1.846, -1.889, 14.366], [-8.65, -2.48, 14.311], [-5.121, 1.177, 14.193], [-0.948, 2.266, 14.193], [-4.634, -1.591, 14.296], [-4.226, 5.342, 14.357], [-7.89, 1.606, 14.251], [-3.615, -3.757, 12.856], [-7.23, -7.513, 12.856], [-6.868, -0.626, 12.856], [-3.253, 3.13, 12.856], [-6.446, -3.444, 12.856], [-2.832, 0.313, 12.856], [-2.47, 7.2, 12.856], [-6.085, 3.444, 12.856], [-1.807, -1.878, 11.39], [-5.422, -5.635, 11.39], [-5.061, 1.252, 11.39], [-8.676, -2.504, 11.39], [-4.639, -1.565, 11.39], [-1.024, 2.191, 11.39], [-7.892, 1.565, 11.39], [-4.278, 5.322, 11.39], [-7.23, -7.513, 9.933], [-3.615, -3.757, 9.933], [-3.253, 3.13, 9.933], [-6.868, -0.626, 9.933], [-2.832, 0.313, 9.933], [-6.446, -3.444, 9.933], [-6.085, 3.444, 9.933], [-2.47, 7.2, 9.933], [-5.422, -5.635, 8.481], [-1.807, -1.878, 8.481], [-8.676, -2.504, 8.481], [-5.061, 1.252, 8.481], [-1.024, 2.191, 8.481], [-4.639, -1.565, 8.481], [-4.278, 5.322, 8.481], [-7.892, 1.565, 8.481], [-3.615, -3.757, 7.135], [-7.23, -7.513, 7.135], [-6.868, -0.626, 7.135], [-3.253, 3.13, 7.135], [-6.446, -3.444, 7.135], [-2.832, 0.313, 7.135], [-2.47, 7.2, 7.135], [-6.085, 3.444, 7.135]]}}], "notes_on_the_results": {"notes": ["in the slab's own method the sheet's conduction edge lies at +0.00 eV from the Fermi level, so with 0.1 eV of smearing electrons enter that band and hold the Fermi level there; the electron barrier uses HSE06's edge with its spin–orbit shift, which lies at +0.12 eV from that one", "some of the sheet's atoms lie about a bond's length from the contact's, so mixed states may lie in its gap"]}, "run_times": ["starting structure from the learned potential PET-MAD, 2 runs (139 to 147 atoms): 129 to 152 s each on 16 vCPUs (AMD EPYC).", "r²SCAN+rVV10 relaxation in our DFT code, 2 runs (139 to 147 atoms): 660 to 691 s each on 60 vCPUs (AMD EPYC).", "r²SCAN+rVV10 single point in our DFT code, 2 runs (139 to 147 atoms): 170 to 205 s each on 60 vCPUs (AMD EPYC).", "r²SCAN+rVV10 single points on the whole and its two parts in our DFT code, 2 runs (139 to 147 atoms): 127 to 182 s each on 60 vCPUs (AMD EPYC)."]}